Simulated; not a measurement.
{"formula": "CsPrS2", "space_group": "P6_3/mmc", "property": "large polarons", "method": {"name": "r²SCAN+rVV10, by Fröhlich's model and Feynman's solution of it, from the band masses, the Born charges and the vibrations at Γ, with the response to a field in r²SCAN", "program": "our DFT code", "known_error": "In our tests on six simple semiconductors and halides, the electrons' coupling lay within 20% of the value that follows from measurements in five (listed by Devreese, arXiv:cond-mat/0004497) and was half of it in CuCl (whose measured phonon we took from memory), and holes, edges of d or f bands and compounds of Pb, Bi or Po weren't tested; none of those tests used our PAW files with 4f in the core."}, "notes": ["With 4f held in the core, the band edges are those of the other electrons, and the real crystal may have a 4f level between them.", "Masses are in electron masses, at the polar phonons' energy from each band edge, and α is the Fröhlich coupling. The model leaves out short-range forces, which can trap a carrier whatever its α.", "The remaining notes are on the crystal's structure and ground state.", "Pr is calculated as trivalent, with its 4f electrons held in the core, so their moment and levels are left out. Its PAW file is pslibrary's, regenerated with an added f projector that was set by agreement with VASP.", "The gap in r²SCAN+rVV10 is usually too narrow, but the 4f levels that are left out, above all Pr's and Tb's, can really lie inside a wide gap, and make the real one narrower still."], "values": {"electron_frohlich_coupling": 2.03, "electron_polaron_binding_meV": 68, "electron_polaron_mass_m_e": 0.82, "hole_frohlich_coupling": null, "hole_polaron_binding_meV": null, "hole_polaron_mass_m_e": null, "mean_longitudinal_polar_phonon_meV": 33}, "structure": {"cell": {"a": 4.24, "c": 16.103}, "sites": [["Cs", "2c", "1/3", "2/3", 0.25], ["Pr", "2a", 0, 0, 0], ["S", "4f", "1/3", "2/3", 0.5953]], "relaxed_in": "r²SCAN+rVV10", "starting_structure": "a calculated one from the Materials Project"}, "ground_state": {"method": "r²SCAN+rVV10", "program": "our DFT code", "energy_above_hull_meV_per_atom": 0, "magnetic_order_without_4f_moments": "none"}, "notes_on_the_results": {"notes": ["ε∞ is 4.66 and ε₀ is 12.2, and 1/ε∞ − 1/ε₀, as a mean over directions, is 0.131. The longitudinal polar modes that screen most lie between 27 and 35 meV.", "Electrons, at M: the conductivity mass is 0.54, and α uses ⟨√m⟩² = 0.57. Summed over the polar modes, α is 2.03, and with a mean phonon of 33 meV the length √(ħ/2mω) is 14.3 Å. The polaron is bound by 68.2 meV, and its mass is 0.82. By direction and band, the masses run from about 0.33 to 1.1 or more, so one mass stands for them only roughly.", "Holes, at Γ: by our interpolation, one of their bands is flat, or curves the other way, in some direction, so no mass is given, and the model isn't applied.", "Each band within 0.12 eV of an edge is calculated out to 0.4 Å⁻¹ from it, and interpolated smoothly between the calculated directions. The conductivity mass is from the carriers' mean squared speed in those bands, by Boltzmann's weights. Their kT is set to two fifths of the phonons' energy, so that a parabolic band's current would be carried at that energy.", "For the coupling and the range of masses, a band is taken as a parabola in each direction, which understates α and the polaron's mass where it flattens further out. Where it doesn't reach the phonons' energy, the parabola is fitted where it comes nearest to that, and is rough. In the coupling, a split-off band counts by its Boltzmann factor at 300 K, or is left out if it's over 0.04 eV away and flat in some direction. A polaron's mass is the conductivity mass times the factor that Feynman's whole solution gives for the ellipsoid that best fits its band."]}, "run_times": {"this_property": ["Our DFT code, r²SCAN+rVV10 finite-difference Γ-point phonons with their ground state (8 atoms, 98 k-points): 2.3 min on 16 vCPUs (Intel Xeon).", "Our DFT code, r²SCAN DFPT permittivity and Born charges with their ground state (8 atoms, 98 k-points, 128-point k-mesh for the field's response in a reduced basis, 288-point k-mesh for the sum of the electric susceptibility): 50 s on 16 vCPUs (Intel Xeon).", "Our DFT code, r²SCAN+rVV10 single point with band energies, 2 runs (8 atoms, 54 k-points): 15 s (bands at 42 k-points) and 16 s (bands at 49 k-points) on 4 vCPUs (Intel Xeon).", "Our DFT code, r²SCAN+rVV10 single point with band energies (8 atoms, 54 k-points, bands at 169 k-points): 9 s on 16 vCPUs (Intel Xeon).", "Together these used 55 vCPU-minutes."]}}